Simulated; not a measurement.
{"formula": "CaCeF6", "space_group": "Fm-3m", "property": "band gap", "method": {"name": "HSE06, without phonons or spin–orbit coupling, but for the values that name the coupling", "program": "dft", "known_error": "In our three tests on gaps that end in an empty f level, HSE06 without spin–orbit coupling lay 0 to 1.1 eV above the measured optical gap."}, "notes": ["The change that spin–orbit coupling makes to the gap is from HSE06 made self-consistent with it."], "values": {"band_gap_eV": 5.54, "gap_type": "direct", "valence_top_at": "Γ", "conduction_bottom_at": "Γ", "least_direct_gap_eV": 5.54, "band_gap_with_spin_orbit_eV": 5.39, "valence_top_with_spin_orbit_at": "W", "conduction_bottom_with_spin_orbit_at": "W", "least_direct_gap_with_spin_orbit_eV": 5.39}, "structure": {"cell": {"a": 8.839}, "sites": [["Ca", "4a", 0, 0, 0], ["Ce", "4b", 0.5, 0.5, 0.5], ["F", "24e", 0.255, 0, 0]], "relaxed_in": "r²SCAN", "starting_structure": "a calculated one, made by putting other elements into a structure from the Materials Project or the Crystallography Open Database and relaxing it with the learned potential PET-OMat"}, "ground_state": {"method": "r²SCAN", "program": "dft", "energy_above_hull_meV_per_atom": 49, "band_gap_eV": 3.55, "magnetic_order": "none"}, "run_times": {"this_property": ["HSE06 single point with band energies (8 atoms, 3×3×3 k-mesh, bands at 5 k-points): 21 s on 16 vCPUs (Intel Xeon).", "r²SCAN+SOC single point with band energies (8 atoms, 4×4×4 k-mesh, with a search for the band edges over many further k-points): 4 s on 16 vCPUs (Intel Xeon).", "HSE06+SOC single point with band energies (8 atoms, 3×3×3 k-mesh, bands at 1 k-point): 45 s on 16 vCPUs (Intel Xeon).", "Together these used 19 vCPU-minutes."]}}